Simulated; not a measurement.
{"material": "amorphous Nb₀.₇Al₀.₃O₂.₂ on GaP", "family": "amorphous insulators on silicon, germanium and other cubic channels", "design": {"channel": "GaP", "host": "Nb", "guest": "Al", "share": 0.3, "nitrogen": 0}, "what": "one periodic stack of amorphous Nb₀.₇Al₀.₃O₂.₂ and GaP(001), with two interfaces", "formula": "Al12Ga48Nb28O100P40", "method": "A stack is periodic, with two abrupt interfaces on GaP(001), and has no native oxide, interlayer, hydrogen or fixed charge. Both of the channel's faces end in Ga. The insulator has just enough extra anions to take the electrons of the faces' cut bonds. The insulator was melted and quenched between the faces by the learned potential PET-MAD, with every mass set to 25 u, under restraints that keep the channel whole, its back bonds free of anions, the anions apart and the film unpolarised. Then r²SCAN relaxed it for up to about eight steps at one k-point, with the channel's inner planes held, and lined up the two sides by the potentials at their atoms. The insulator's edges are medians over 6 cells of the glass alone, which PET-MAD quenched and r²SCAN relaxed. They are from PBE0 with 1/ε∞ of exact exchange, in one snapshot of PET-MAD's zero-point and 300 K vibrations. The channel's edges are HSE06's at r²SCAN's lattice, with the valence edge raised as spin–orbit coupling raises r²SCAN's. The code is our DFT code, but for the channel's lattice and spin–orbit shift and the glass's ε∞, which are VASP's.", "check_against_measurements": {"summary": "This method failed its check, against internal photoemission from one group on 12 channels and photoemission from seven groups on silicon. Between channels, a change in the insulator's conduction edge over the channel's valence edge was 0.68 eV off (root mean square), where 0.5 was allowed and predicting no change gives 0.70. A change of insulator was 0.69 eV off for electrons, against 0.64, and 0.87 for holes, against 0.92. Without silica, both were about twice as far off as predicting no change. Against internal photoemission, the conduction edges of insulators other than silica lay 0.5 eV too low on silicon, on average, and 0.5 eV too high on germanium. Barriers for holes were 0.7 eV too high on average, and Al₂O₃'s and HfO₂'s on silicon 0.9 to 2.3 eV too high. Nine of the alloy channels weren't compared, SiGe among them. The channel's gap, which the barrier for electrons subtracts, is unchecked, as are the density, the permittivity and the bonds.", "properties": {}}, "caveats": ["The potential feels no long-range field, and it sets where the ions near the interface end up, and so the interface's dipole. Melting eight pairs again in r²SCAN moved their mean barriers by up to 0.7 eV, and the standard errors leave that out.", "A stack has a gap if r²SCAN gives it over 0.3 eV at its one k-point. The others are averaged in, and the mean is unsound if they are the majority.", "By our own rule, a cell is partly crystallised if its cations' strongest Bragg peak is over half a perfect crystal's. Glassy ones have 0.15 to 0.4 of it, and some lie between.", "The hybrid's gaps of these glasses can miss those of real films by about 2 eV either way. Silica's is 9.9 eV against a measured 8.9 (Afanas'ev and Stesmans, 2000)."], "this_stack": {"electron_barrier_ev": 0.595, "hole_barrier_ev": 2.965, "r2scan_gap_at_one_k_point_ev": 2.028}, "mean_of_all_stacks": {"electron_barrier_ev": 0.518, "hole_barrier_ev": 3.042, "percent_with_a_gap": 100.0}, "partly_crystallised": false, "strongest_bragg_peak_of_the_cations": 0.21, "mean_atom_of_the_channel_faces": {"bonds_to_insulator_anions": 2.0, "bonds_to_insulator_cations": 0.0, "bonds_along_the_face": 0.0, "share_with_under_four_bonds": 0.0}, "largest_force_left_ev_angstrom": 0.123, "quench_ps": 13.8, "structure_from_learned_potential": {"lattice_angstrom": [[10.9, 0.0, 0.0], [0.0, 10.9, 0.0], [0.0, 0.0, 35.784]], "sites_fractional": [["Ga", 0.9721, 0.9812, 0.3828], ["Ga", 0.2633, 0.2509, 0.3736], ["Ga", 0.9679, 0.4902, 0.3818], ["Ga", 0.2643, 0.7503, 0.3786], ["Ga", 0.4821, 0.9744, 0.3807], ["Ga", 0.7807, 0.2549, 0.3863], ["Ga", 0.4914, 0.4779, 0.3714], ["Ga", 0.7584, 0.7753, 0.3802], ["P", 0.1181, 0.3764, 0.3442], ["P", 0.374, 0.1097, 0.3409], ["P", 0.1219, 0.8703, 0.3465], ["P", 0.3761, 0.6211, 0.3386], ["P", 0.637, 0.3605, 0.3435], ["P", 0.8768, 0.1228, 0.3429], ["P", 0.6249, 0.8819, 0.3408], ["P", 0.8647, 0.6271, 0.3433], ["Ga", 0.9997, 0.2493, 0.3052], ["Ga", 0.243, 0.9923, 0.3043], ["Ga", 0.9977, 0.746, 0.306], ["Ga", 0.244, 0.4946, 0.3039], ["Ga", 0.5017, 0.2452, 0.305], ["Ga", 0.7508, 0.0047, 0.3042], ["Ga", 0.5033, 0.7526, 0.3037], ["Ga", 0.7482, 0.4981, 0.3049], ["P", 0.125, 0.125, 0.2665], ["P", 0.375, 0.375, 0.2665], ["P", 0.125, 0.625, 0.2665], ["P", 0.375, 0.875, 0.2665], ["P", 0.625, 0.125, 0.2665], ["P", 0.875, 0.375, 0.2665], ["P", 0.625, 0.625, 0.2665], ["P", 0.875, 0.875, 0.2665], ["Ga", 0.0, 0.0, 0.2285], ["Ga", 0.25, 0.25, 0.2285], ["Ga", 0.0, 0.5, 0.2285], ["Ga", 0.25, 0.75, 0.2285], ["Ga", 0.5, 0.0, 0.2285], ["Ga", 0.75, 0.25, 0.2285], ["Ga", 0.5, 0.5, 0.2285], ["Ga", 0.75, 0.75, 0.2285], ["P", 0.125, 0.375, 0.1904], ["P", 0.375, 0.125, 0.1904], ["P", 0.125, 0.875, 0.1904], ["P", 0.375, 0.625, 0.1904], ["P", 0.625, 0.375, 0.1904], ["P", 0.875, 0.125, 0.1904], ["P", 0.625, 0.875, 0.1904], ["P", 0.875, 0.625, 0.1904], ["Ga", 0.0, 0.25, 0.1523], ["Ga", 0.25, 0.0, 0.1523], ["Ga", 0.0, 0.75, 0.1523], ["Ga", 0.25, 0.5, 0.1523], ["Ga", 0.5, 0.25, 0.1523], ["Ga", 0.75, 0.0, 0.1523], ["Ga", 0.5, 0.75, 0.1523], ["Ga", 0.75, 0.5, 0.1523], ["P", 0.125, 0.125, 0.1142], ["P", 0.375, 0.375, 0.1142], ["P", 0.125, 0.625, 0.1142], ["P", 0.375, 0.875, 0.1142], ["P", 0.625, 0.125, 0.1142], ["P", 0.875, 0.375, 0.1142], ["P", 0.625, 0.625, 0.1142], ["P", 0.875, 0.875, 0.1142], ["Ga", 0.9953, 0.0011, 0.0725], ["Ga", 0.2477, 0.2541, 0.0775], ["Ga", 0.9991, 0.4999, 0.0762], ["Ga", 0.2508, 0.7525, 0.0743], ["Ga", 0.4949, 0.0021, 0.0773], ["Ga", 0.7501, 0.2563, 0.0737], ["Ga", 0.4953, 0.5026, 0.075], ["Ga", 0.7459, 0.7577, 0.0769], ["P", 0.127, 0.3761, 0.0385], ["P", 0.3679, 0.1268, 0.0409], ["P", 0.1233, 0.8696, 0.0334], ["P", 0.3786, 0.6307, 0.0345], ["P", 0.621, 0.3868, 0.0338], ["P", 0.875, 0.1382, 0.0335], ["P", 0.6205, 0.8843, 0.0392], ["P", 0.875, 0.6338, 0.0406], ["Ga", 0.0336, 0.2405, 0.9953], ["Ga", 0.2315, 0.0244, 0.0], ["Ga", 0.011, 0.7232, 0.9966], ["Ga", 0.2344, 0.5119, 0.9995], ["Ga", 0.5025, 0.2344, 0.0034], ["Ga", 0.7301, 0.022, 0.0004], ["Ga", 0.5302, 0.7438, 0.9979], ["Ga", 0.7362, 0.541, 0.0005], ["O", 0.3297, 0.9834, 0.9603], ["O", 0.2859, 0.2986, 0.498], ["Al", 0.2245, 0.1897, 0.5306], ["Nb", 0.9794, 0.4848, 0.9367], ["O", 0.2782, 0.7467, 0.7621], ["Nb", 0.7147, 0.7538, 0.8488], ["Nb", 0.473, 0.7053, 0.7512], ["O", 0.8023, 0.599, 0.5851], ["O", 0.0561, 0.4349, 0.8409], ["O", 0.8303, 0.7326, 0.4844], ["O", 0.6818, 0.9409, 0.4765], ["Nb", 0.6434, 0.9896, 0.626], ["O", 0.4132, 0.4112, 0.8289], ["Al", 0.6738, 0.1965, 0.5493], ["O", 0.5162, 0.2746, 0.4534], ["Nb", 0.6895, 0.777, 0.5007], ["Al", 0.6354, 0.214, 0.7392], ["Nb", 0.3839, 0.3615, 0.4454], ["O", 0.0503, 0.5917, 0.9008], ["O", 0.5091, 0.7521, 0.4774], ["O", 0.4376, 0.2464, 0.9553], ["O", 0.1615, 0.0925, 0.4947], ["O", 0.596, 0.3125, 0.7772], ["O", 0.7087, 0.6549, 0.6573], ["O", 0.4645, 0.0282, 0.6327], ["O", 0.712, 0.0486, 0.6679], ["O", 0.2067, 0.2725, 0.801], ["O", 0.5621, 0.4412, 0.6605], ["Nb", 0.4069, 0.3368, 0.6776], ["O", 0.6928, 0.7967, 0.5525], ["Nb", 0.4152, 0.3959, 0.9206], ["Nb", 0.4479, 0.4471, 0.6014], ["Nb", 0.1246, 0.1812, 0.4527], ["O", 0.9934, 0.2792, 0.4732], ["O", 0.0991, 0.2785, 0.5479], ["O", 0.6078, 0.6271, 0.8528], ["O", 0.8606, 0.4345, 0.8923], ["O", 0.4663, 0.6071, 0.7064], ["Al", 0.7909, 0.7777, 0.7494], ["Nb", 0.8727, 0.4825, 0.7522], ["O", 0.5244, 0.1259, 0.8279], ["O", 0.6795, 0.6844, 0.9751], ["O", 0.1805, 0.3985, 0.4353], ["O", 0.258, 0.5996, 0.8387], ["O", 0.4529, 0.7628, 0.9527], ["O", 0.3258, 0.4527, 0.9611], ["O", 0.0152, 0.8343, 0.8682], ["Nb", 0.3337, 0.1188, 0.6193], ["O", 0.089, 0.9059, 0.7904], ["O", 0.1362, 0.5281, 0.5033], ["O", 0.1974, 0.0259, 0.6367], ["O", 0.7696, 0.9367, 0.9604], ["O", 0.2642, 0.3706, 0.8859], ["Nb", 0.1783, 0.3377, 0.7526], ["O", 0.8226, 0.8169, 0.799], ["O", 0.3441, 0.4536, 0.5601], ["O", 0.4028, 0.8315, 0.3989], ["O", 0.4739, 0.2497, 0.8883], ["Al", 0.8244, 0.0493, 0.7054], ["Nb", 0.5532, 0.1424, 0.924], ["O", 0.3037, 0.384, 0.7168], ["O", 0.2714, 0.6681, 0.4259], ["O", 0.5988, 0.1511, 0.5091], ["O", 0.5214, 0.2527, 0.7039], ["O", 0.3378, 0.9837, 0.7904], ["O", 0.5804, 0.074, 0.7574], ["O", 0.0498, 0.0794, 0.4196], ["Nb", 0.9497, 0.3042, 0.5235], ["O", 0.4906, 0.8666, 0.7488], ["O", 0.646, 0.5891, 0.5122], ["O", 0.8453, 0.4583, 0.8016], ["O", 0.0384, 0.3361, 0.9505], ["O", 0.1541, 0.1889, 0.7269], ["Nb", 0.4769, 0.6951, 0.4319], ["Nb", 0.6309, 0.5607, 0.6917], ["O", 0.6609, 0.0954, 0.5867], ["O", 0.835, 0.4892, 0.9629], ["O", 0.4584, 0.6385, 0.798], ["Nb", 0.3644, 0.8685, 0.9245], ["O", 0.2029, 0.8062, 0.9212], ["O", 0.6286, 0.72, 0.4109], ["O", 0.7391, 0.4528, 0.719], ["O", 0.8655, 0.8755, 0.4024], ["O", 0.7907, 0.8778, 0.6174], ["O", 0.6039, 0.8668, 0.8224], ["Al", 0.2145, 0.6373, 0.7917], ["O", 0.9779, 0.0626, 0.6847], ["O", 0.0239, 0.5872, 0.4219], ["O", 0.6314, 0.3492, 0.5612], ["O", 0.4992, 0.9905, 0.9076], ["O", 0.7065, 0.2035, 0.9108], ["O", 0.3555, 0.5083, 0.4767], ["O", 0.2816, 0.2111, 0.6653], ["Nb", 0.9891, 0.8029, 0.8179], ["O", 0.4932, 0.519, 0.4225], ["O", 0.6072, 0.1218, 0.9793], ["Al", 0.7763, 0.79, 0.9459], ["O", 0.0199, 0.4004, 0.74], ["O", 0.3978, 0.8001, 0.8702], ["Al", 0.2277, 0.9037, 0.7644], ["O", 0.5691, 0.5683, 0.589], ["Al", 0.0567, 0.7516, 0.9092], ["O", 0.2248, 0.4876, 0.7781], ["O", 0.5068, 0.04, 0.4265], ["Nb", 0.2223, 0.4085, 0.8375], ["O", 0.5652, 0.8248, 0.6183], ["Al", 0.2756, 0.4527, 0.5167], ["Nb", 0.6244, 0.0951, 0.4602], ["O", 0.6546, 0.6847, 0.7409], ["Nb", 0.508, 0.9902, 0.795], ["O", 0.2759, 0.2002, 0.4256], ["Al", 0.9074, 0.4965, 0.8475], ["O", 0.7388, 0.1673, 0.4287], ["O", 0.6728, 0.3642, 0.8518], ["O", 0.0593, 0.6631, 0.8003], ["O", 0.7847, 0.1854, 0.7275], ["O", 0.2003, 0.9459, 0.7173], ["Nb", 0.5429, 0.3008, 0.8261], ["O", 0.8342, 0.1933, 0.5374], ["O", 0.861, 0.6532, 0.8464], ["O", 0.9407, 0.7521, 0.9478], ["O", 0.8176, 0.9052, 0.7247], ["O", 0.3051, 0.1288, 0.5675], ["O", 0.3475, 0.4825, 0.64], ["Nb", 0.7068, 0.7383, 0.6056], ["Al", 0.7126, 0.3637, 0.8995], ["Nb", 0.7045, 0.5076, 0.5522], ["O", 0.4412, 0.2764, 0.6193], ["O", 0.8603, 0.4451, 0.5295], ["O", 0.588, 0.4261, 0.9253], ["Nb", 0.1432, 0.0693, 0.6876], ["O", 0.3788, 0.3637, 0.3891], ["O", 0.7332, 0.7973, 0.8978], ["O", 0.4119, 0.561, 0.8977], ["O", 0.8806, 0.3717, 0.4029], ["O", 0.1161, 0.1132, 0.9781], ["Nb", 0.4255, 0.6447, 0.8543], ["O", 0.0908, 0.5815, 0.9772], ["O", 0.8913, 0.646, 0.7432], ["Nb", 0.1567, 0.555, 0.4515]]}, "structure_after_r2scan": {"lattice_angstrom": [[10.9, 0.0, 0.0], [0.0, 10.9, 0.0], [0.0, 0.0, 35.784]], "sites_fractional": [["Ga", 0.9752, 0.9818, 0.3835], ["Ga", 0.264, 0.2509, 0.3745], ["Ga", 0.9686, 0.4885, 0.3832], ["Ga", 0.2666, 0.7481, 0.3795], ["Ga", 0.4828, 0.9739, 0.3825], ["Ga", 0.7813, 0.2537, 0.3873], ["Ga", 0.4927, 0.4791, 0.372], ["Ga", 0.7616, 0.7766, 0.381], ["P", 0.1183, 0.3763, 0.345], ["P", 0.3756, 0.1094, 0.3419], ["P", 0.1239, 0.8698, 0.3472], ["P", 0.3772, 0.6217, 0.3387], ["P", 0.6376, 0.36, 0.3443], ["P", 0.8775, 0.1224, 0.3435], ["P", 0.6259, 0.8826, 0.3418], ["P", 0.8665, 0.6266, 0.3443], ["Ga", 0.9997, 0.2494, 0.3054], ["Ga", 0.2439, 0.9927, 0.3047], ["Ga", 0.9984, 0.7464, 0.3063], ["Ga", 0.2444, 0.4945, 0.3042], ["Ga", 0.5019, 0.2457, 0.3053], ["Ga", 0.7513, 0.0045, 0.3044], ["Ga", 0.5043, 0.7537, 0.3038], ["Ga", 0.7488, 0.4982, 0.3052], ["P", 0.125, 0.125, 0.2665], ["P", 0.375, 0.375, 0.2665], ["P", 0.125, 0.625, 0.2665], ["P", 0.375, 0.875, 0.2665], ["P", 0.625, 0.125, 0.2665], ["P", 0.875, 0.375, 0.2665], ["P", 0.625, 0.625, 0.2665], ["P", 0.875, 0.875, 0.2665], ["Ga", 0.0, 0.0, 0.2285], ["Ga", 0.25, 0.25, 0.2285], ["Ga", 0.0, 0.5, 0.2285], ["Ga", 0.25, 0.75, 0.2285], ["Ga", 0.5, 0.0, 0.2285], ["Ga", 0.75, 0.25, 0.2285], ["Ga", 0.5, 0.5, 0.2285], ["Ga", 0.75, 0.75, 0.2285], ["P", 0.125, 0.375, 0.1904], ["P", 0.375, 0.125, 0.1904], ["P", 0.125, 0.875, 0.1904], ["P", 0.375, 0.625, 0.1904], ["P", 0.625, 0.375, 0.1904], ["P", 0.875, 0.125, 0.1904], ["P", 0.625, 0.875, 0.1904], ["P", 0.875, 0.625, 0.1904], ["Ga", 0.0, 0.25, 0.1523], ["Ga", 0.25, 0.0, 0.1523], ["Ga", 0.0, 0.75, 0.1523], ["Ga", 0.25, 0.5, 0.1523], ["Ga", 0.5, 0.25, 0.1523], ["Ga", 0.75, 0.0, 0.1523], ["Ga", 0.5, 0.75, 0.1523], ["Ga", 0.75, 0.5, 0.1523], ["P", 0.125, 0.125, 0.1142], ["P", 0.375, 0.375, 0.1142], ["P", 0.125, 0.625, 0.1142], ["P", 0.375, 0.875, 0.1142], ["P", 0.625, 0.125, 0.1142], ["P", 0.875, 0.375, 0.1142], ["P", 0.625, 0.625, 0.1142], ["P", 0.875, 0.875, 0.1142], ["Ga", 0.9965, 0.0008, 0.0727], ["Ga", 0.2483, 0.253, 0.0776], ["Ga", 0.9997, 0.4994, 0.0762], ["Ga", 0.2513, 0.7516, 0.0745], ["Ga", 0.4962, 0.0009, 0.0775], ["Ga", 0.7508, 0.2549, 0.0739], ["Ga", 0.4959, 0.5021, 0.0752], ["Ga", 0.747, 0.7563, 0.077], ["P", 0.1287, 0.3763, 0.0386], ["P", 0.3691, 0.1254, 0.0411], ["P", 0.1241, 0.8683, 0.0336], ["P", 0.3803, 0.631, 0.0348], ["P", 0.6223, 0.3859, 0.0343], ["P", 0.8773, 0.1382, 0.0336], ["P", 0.6223, 0.8828, 0.0394], ["P", 0.8758, 0.6328, 0.0406], ["Ga", 0.0363, 0.2401, 0.9956], ["Ga", 0.2337, 0.022, 0.0004], ["Ga", 0.0127, 0.7213, 0.9969], ["Ga", 0.2383, 0.5111, 0.9997], ["Ga", 0.5049, 0.2336, 0.0041], ["Ga", 0.7335, 0.0198, 0.0008], ["Ga", 0.5334, 0.7413, 0.9982], ["Ga", 0.7378, 0.5377, 0.0005], ["O", 0.3334, 0.9817, 0.961], ["O", 0.2913, 0.2979, 0.5], ["Al", 0.2277, 0.186, 0.5308], ["Nb", 0.9843, 0.4827, 0.9374], ["O", 0.2787, 0.7456, 0.7623], ["Nb", 0.7179, 0.7547, 0.8488], ["Nb", 0.4754, 0.705, 0.7511], ["O", 0.8073, 0.601, 0.5873], ["O", 0.062, 0.4335, 0.8421], ["O", 0.829, 0.7343, 0.4861], ["O", 0.6808, 0.9424, 0.4793], ["Nb", 0.6423, 0.9885, 0.6281], ["O", 0.421, 0.416, 0.8316], ["Al", 0.6719, 0.1964, 0.5515], ["O", 0.5187, 0.2746, 0.4539], ["Nb", 0.6879, 0.7784, 0.5017], ["Al", 0.6367, 0.2155, 0.7403], ["Nb", 0.3861, 0.3605, 0.4456], ["O", 0.0546, 0.59, 0.9014], ["O", 0.5118, 0.7463, 0.4785], ["O", 0.4413, 0.2441, 0.9559], ["O", 0.1646, 0.0943, 0.494], ["O", 0.5982, 0.3122, 0.7787], ["O", 0.7143, 0.6553, 0.6588], ["O", 0.4617, 0.0223, 0.6352], ["O", 0.7104, 0.0492, 0.6699], ["O", 0.2168, 0.2724, 0.8018], ["O", 0.571, 0.439, 0.66], ["Nb", 0.4093, 0.3364, 0.6775], ["O", 0.6913, 0.7963, 0.5541], ["Nb", 0.421, 0.3938, 0.9212], ["Nb", 0.4615, 0.4429, 0.6015], ["Nb", 0.1271, 0.1865, 0.4525], ["O", 0.9912, 0.2756, 0.4757], ["O", 0.1005, 0.2683, 0.5502], ["O", 0.6137, 0.6253, 0.8519], ["O", 0.8652, 0.4339, 0.8932], ["O", 0.4709, 0.6033, 0.707], ["Al", 0.7924, 0.7779, 0.7502], ["Nb", 0.8774, 0.4841, 0.7533], ["O", 0.5189, 0.1264, 0.8282], ["O", 0.6828, 0.6822, 0.9755], ["O", 0.1772, 0.3905, 0.4382], ["O", 0.2616, 0.5987, 0.8401], ["O", 0.4539, 0.7608, 0.9535], ["O", 0.3336, 0.4516, 0.9622], ["O", 0.0201, 0.8323, 0.8688], ["Nb", 0.336, 0.1167, 0.6198], ["O", 0.0906, 0.9029, 0.791], ["O", 0.1431, 0.5275, 0.505], ["O", 0.1964, 0.0288, 0.6373], ["O", 0.7733, 0.9329, 0.9613], ["O", 0.2702, 0.3693, 0.8869], ["Nb", 0.1843, 0.3378, 0.7535], ["O", 0.8248, 0.8156, 0.7998], ["O", 0.3558, 0.453, 0.5609], ["O", 0.4044, 0.8296, 0.4002], ["O", 0.4797, 0.2484, 0.8894], ["Al", 0.825, 0.0507, 0.707], ["Nb", 0.5589, 0.1397, 0.9253], ["O", 0.3068, 0.3838, 0.7172], ["O", 0.2734, 0.662, 0.4261], ["O", 0.5988, 0.155, 0.5107], ["O", 0.5236, 0.2566, 0.7053], ["O", 0.3373, 0.9822, 0.7911], ["O", 0.5799, 0.0754, 0.7582], ["O", 0.0534, 0.085, 0.4193], ["Nb", 0.9517, 0.295, 0.5259], ["O", 0.4896, 0.8665, 0.7488], ["O", 0.6534, 0.5848, 0.5145], ["O", 0.8513, 0.4594, 0.8027], ["O", 0.0474, 0.3357, 0.9508], ["O", 0.1566, 0.1902, 0.7278], ["Nb", 0.4812, 0.6933, 0.4322], ["Nb", 0.6355, 0.5578, 0.6919], ["O", 0.6551, 0.095, 0.5888], ["O", 0.8422, 0.4814, 0.9651], ["O", 0.459, 0.6406, 0.7982], ["Nb", 0.3674, 0.8674, 0.9251], ["O", 0.2061, 0.8038, 0.9225], ["O", 0.6327, 0.7202, 0.4122], ["O", 0.7425, 0.4529, 0.7207], ["O", 0.8686, 0.8765, 0.4037], ["O", 0.7913, 0.8809, 0.6186], ["O", 0.6064, 0.8693, 0.8228], ["Al", 0.2196, 0.6362, 0.7927], ["O", 0.9788, 0.0647, 0.6865], ["O", 0.0254, 0.5823, 0.424], ["O", 0.6314, 0.3499, 0.5658], ["O", 0.5057, 0.9879, 0.9089], ["O", 0.7124, 0.2004, 0.9125], ["O", 0.3577, 0.5065, 0.477], ["O", 0.2852, 0.2079, 0.6667], ["Nb", 0.992, 0.7996, 0.8187], ["O", 0.4981, 0.5174, 0.4233], ["O", 0.6098, 0.1205, 0.9806], ["Al", 0.7787, 0.787, 0.9459], ["O", 0.0265, 0.4047, 0.7417], ["O", 0.4031, 0.7969, 0.8709], ["Al", 0.2287, 0.9017, 0.7647], ["O", 0.5755, 0.5704, 0.5909], ["Al", 0.0604, 0.7493, 0.9096], ["O", 0.2328, 0.4864, 0.7795], ["O", 0.5066, 0.0366, 0.429], ["Nb", 0.228, 0.4085, 0.8384], ["O", 0.5677, 0.8221, 0.6215], ["Al", 0.2827, 0.4519, 0.5178], ["Nb", 0.6242, 0.0965, 0.4616], ["O", 0.6565, 0.6854, 0.7422], ["Nb", 0.5076, 0.9901, 0.7954], ["O", 0.2823, 0.1995, 0.4264], ["Al", 0.9138, 0.4976, 0.8487], ["O", 0.7389, 0.1652, 0.4299], ["O", 0.6795, 0.357, 0.8528], ["O", 0.0644, 0.6593, 0.8021], ["O", 0.7864, 0.1859, 0.7294], ["O", 0.2018, 0.9473, 0.718], ["Nb", 0.546, 0.3002, 0.8276], ["O", 0.8324, 0.1887, 0.5407], ["O", 0.8655, 0.6537, 0.8473], ["O", 0.9429, 0.7485, 0.9478], ["O", 0.8185, 0.9066, 0.7261], ["O", 0.3094, 0.1261, 0.5681], ["O", 0.3584, 0.4785, 0.6401], ["Nb", 0.7102, 0.7397, 0.6063], ["Al", 0.7189, 0.36, 0.9004], ["Nb", 0.713, 0.5059, 0.5542], ["O", 0.4453, 0.2713, 0.6211], ["O", 0.8666, 0.4387, 0.5341], ["O", 0.5947, 0.4227, 0.9265], ["Nb", 0.1444, 0.0707, 0.6884], ["O", 0.3756, 0.3686, 0.3899], ["O", 0.7349, 0.7951, 0.898], ["O", 0.4212, 0.5594, 0.8987], ["O", 0.8812, 0.37, 0.4043], ["O", 0.1149, 0.1091, 0.9795], ["Nb", 0.4313, 0.6417, 0.8549], ["O", 0.0939, 0.5803, 0.9781], ["O", 0.8946, 0.6478, 0.745], ["Nb", 0.1598, 0.5516, 0.4529]]}, "definitions": "The barrier for holes is the channel's valence edge less the insulator's, and that for electrons is the insulator's conduction edge less the channel's. By our own rule, the glass's valence edge passes over one filled level for every 20 anions, which in oxides usually puts it 0.2 to 0.7 eV under the highest, and with nitrogen can put it further. Its conduction edge passes over up to as many empty levels that are spread over fewer than ten atoms.", "run_times": ["r²SCAN and HSE06 on the channel's crystal in our DFT code (8 atoms): 15 s on 16 vCPUs (AMD EPYC).", "melt, quench and vibrations of the glass with PET-MAD, 6 runs (96 atoms): 1,932 to 2,363 s each on 4 vCPUs (AMD EPYC).", "r²SCAN relaxation of the glass in our DFT code, 6 runs (96 atoms): 235 to 810 s each on 16 vCPUs (AMD EPYC, Intel Xeon).", "levels of the glass in our DFT code, once with HSE06 and twice with dielectric-dependent PBE0, 6 runs (96 atoms): 204 to 432 s each on 16 vCPUs (AMD EPYC, Intel Xeon).", "melt and quench of the insulator on the channel with PET-MAD, 10 runs (228 atoms): 553 to 1,357 s each on 16 vCPUs (AMD EPYC, Intel Xeon).", "r²SCAN relaxation of the stack in our DFT code, 10 runs (228 atoms): 189 to 453 s each on 16 vCPUs (AMD EPYC, Intel Xeon)."]}